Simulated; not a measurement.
{"property": "core-level binding energies and their shifts (XPS)", "surface": "bare Cu(111)", "species": "SiMe3(NH2) (aminotrimethylsilane), adsorbed whole. Its N is bonded to 1 Cu of the surface.", "structure_from": "r²SCAN+rVV10 in our DFT code relaxed it, after a search with a learned potential. It's the lowest structure found in which the adsorbate stays whole, and its reactions, which may lead lower, weren't searched for. In that functional it lies at -1.01 eV from the clean slab and the free adsorbate.", "series": ["Core levels after adsorption of trimethylsilyl compounds, Me3SiX, on bare Cu(111), changing the group X", "Core levels after adsorption of SiMe3(NH2) on the metals, nitrides and oxides that meet in selective deposition, changing the surface"], "slab": "The slab was cut from the bulk crystal, with 4 atomic layers. The lowest 2 are held at the bulk's places. Here its cell has 64 Cu, Si, 3 C, 11 H and N in all, on 0.88 nm², which makes 1.14 of the added species per nm².", "definition": "A binding energy is the energy that takes one electron out of that atom's core shell, with the other electrons relaxed and the nuclei held, as in the main line of an X-ray photoelectron spectrum (XPS). It counts from the Fermi level. For a shift from a gas, the clean face's work function is added. A shift is this line less the other, so that a positive one is a higher binding energy. Its initial-state part is the change in the depth of the shell's Kohn–Sham level without a hole, and its final-state part is the rest, which is negative where the hole is better screened. Satellites, multiplets and vibrations are left out.", "method": "Plane-wave PAW DFT in VASP 6.6.1, in r²SCAN, RPBE and PBEsol, all on that one structure, with a cutoff of 450 eV, real-space projectors, Gaussian smearing of 0.15 eV, a shifted 4×4 mesh, and the Coulomb kernel cut off across the vacuum. The PAW files are Cu, Si_GW, C, H and N_GW. Each energy is the difference of two self-consistent total energies, with and without the hole (ΔSCF). The hole is spherical and has no spin, and the rest of the core is frozen. The runs have no spin. The electron goes to the Fermi level. Our own classical correction, for a charge and its mirror image with the calculated dipole, takes out the repulsion of the hole's periodic images. Charges are Bader's, from critic2, and count the hole's own. They're only a rough guide to a shift, since a hole makes its atom's basin swell, and the border between two atoms of one element moves easily. So a species' gain of Bader electrons overstates what the hole draws from the slab, most of all where its atom is bonded to the surface. A bond here is a distance within about 0.4 Å of the sum of two covalent radii.", "scale": "The calculation gives only differences, so each functional is made to match one measured line of each element, which no shift depends on: Si 2p3/2 at 107.1 eV in SiH4 gas (our estimate from the 107.3 eV that Ozaki et al., 2016 give for Si 2p, which we take for the doublet's centre); N 1s at 405.52 eV in NH3 gas (as given by Jana and Herbert, 2023); C 1s at 290.84 eV in CH4 gas (as given by Wang and Chong, 2025); Cu 2p3/2 at 932.7 eV from the Fermi level in copper (as given by the X-Ray Data Booklet).", "known_errors": "Our lab check was on faces of metals, clean and with atoms or small molecules. r²SCAN missed 19 measured shifts of the substrate's own top atoms by 0.07 eV on average, or 20% of their mean size (RPBE by 0.06 eV and PBEsol by 0.06 eV), and by 0.1 at most, and had the right sign in 15 of the 15 of 0.2 eV or more. It missed 34 binding energies by 0.20 eV on average, or 0.05% (RPBE by 0.26 eV and PBEsol by 0.27 eV), and by 0.7 at most. In a change of those from one species or surface to another it missed by 0.29 eV, or 23% of the changes' mean size. That met our own marks. It had no case like this one, with such a species on this sort of substrate, so these values' errors may be larger. On the molecules by which we chose the PAW files, r²SCAN's shifts differed on average from those of all-electron PySCF, whose whole core relaxes, by 0.18 eV for Si (7%; 6 molecules; 0.11 eV in the final-state part alone), 0.04 eV for N (1%; 8 molecules; 0.02 eV in the final-state part alone), 0.05 eV for C (1%; 10 molecules; 0.03 eV in the final-state part alone) and 0.09 eV for Cu (16%; 3 molecules; 0.10 eV in the final-state part alone). In tests on Al, Cu or Ru, a line moved by 0.02 eV on average and 0.07 at most with the holes twice as far apart, at the same coverage (6 holes, in PBEsol); by 0.01 eV on average and 0.02 at most with a finer k-mesh (6 holes, in PBEsol); by 0.04 eV on average and 0.14 at most with a cutoff of 600 eV and exact projectors (6 holes, in r²SCAN). At the top of a tall species the holes' distance moved one by 0.11 eV. No thicker slab of a metal was tested. No shift of a surface species from a free molecule was checked against measurements, and such a one also has the error of the face's vacuum level. The lines are for this coverage, and include the field of the species in the other cells. In three PBEsol tests outside metals, a quarter of the coverage moved a line by 0.14 to 0.37 eV, or 14 to 27% of the species' change to the vacuum level. A line also depends on its structure: bonds 0.02 Å shorter moved one molecule's Hf 4f by 0.22 eV.", "substrate": {"about": "Its own lines are of a hole in a supercell of 64 atoms of the bulk crystal, at the slab's calculated lattice. The scales' crystals have lattices of their own, so even a pure metal's line can differ a little from the one that sets its scale.", "binding_energy_eV": {"Cu 2p3/2": {"r²SCAN": 932.8, "RPBE": 932.81, "PBEsol": 932.81}}, "clean_face's_work_function_eV": {"r²SCAN": 4.85, "RPBE": 4.61, "PBEsol": 4.92}, "work_function_with_the_species_in_r²SCAN_eV": 3.63}, "lines": [{"line": "Si 2p3/2", "atom": "Si1", "which_is": "Si in SiMe3(NH2), bonded to N and 3 C", "atoms_like_it_with_itself": 1, "bond_lengths_ang": {"N": [1.79], "C": [1.86, 1.86, 1.87]}, "height_over_the_clean_face's_outermost_heavy_atom_ang": 3.5, "doubt": "With a hole in every cell the work function is under 2 eV, so the species probably draws too many electrons. In one such test, putting the holes twice as far apart cut those by 30%, and the line by 0.11 eV.", "binding_energy_eV": {"r²SCAN": 101.17, "RPBE": 101.17, "PBEsol": 101.05}, "shifts": [{"from": "free SiMe3(NH2)'s Si bonded to N and 3 C", "eV": {"r²SCAN": -0.01, "RPBE": -0.18, "PBEsol": -0.06}, "initial-state_part_in_r²SCAN_eV": 1.71, "final-state_part_in_r²SCAN_eV": -1.72}], "in_r²SCAN": {"bader_charge_without_and_with_the_hole_e": [2.85, 2.1], "species'_gain_of_bader_electrons_with_the_hole": 0.36, "correction_for_the_hole's_images_already_included_eV": -0.18}}, {"line": "N 1s", "atom": "N2", "which_is": "N in SiMe3(NH2), bonded to 2 H and Si, and to Cu of the surface", "atoms_like_it_with_itself": 1, "bond_lengths_ang": {"H": [1.02, 1.02], "Si": [1.79], "surface Cu": [2.12]}, "height_over_the_clean_face's_outermost_heavy_atom_ang": 2.3, "binding_energy_eV": {"r²SCAN": 398.91, "RPBE": 398.91, "PBEsol": 398.88}, "shifts": [{"from": "free SiMe3(NH2)'s N bonded to 2 H and Si", "eV": {"r²SCAN": -0.32, "RPBE": -0.49, "PBEsol": -0.31}, "initial-state_part_in_r²SCAN_eV": 2.48, "final-state_part_in_r²SCAN_eV": -2.8}], "in_r²SCAN": {"bader_charge_without_and_with_the_hole_e": [-1.54, -1.47], "species'_gain_of_bader_electrons_with_the_hole": 0.44, "correction_for_the_hole's_images_already_included_eV": -0.05}}, {"line": "C 1s", "atom": "C3", "which_is": "C in SiMe3(NH2), bonded to 3 H and Si", "atoms_like_it_with_itself": 3, "bond_lengths_ang": {"H": [1.09, 1.09, 1.1], "Si": [1.86]}, "height_over_the_clean_face's_outermost_heavy_atom_ang": 3.3, "doubt": "With a hole in every cell the work function is under 2 eV, so the species probably draws too many electrons. In one such test, putting the holes twice as far apart cut those by 30%, and the line by 0.11 eV.", "binding_energy_eV": {"r²SCAN": 284.33, "RPBE": 284.39, "PBEsol": 284.28}, "shifts": [{"from": "free SiMe3(NH2)'s C bonded to 3 H and Si", "eV": {"r²SCAN": -0.55, "RPBE": -0.71, "PBEsol": -0.59}, "initial-state_part_in_r²SCAN_eV": 1.38, "final-state_part_in_r²SCAN_eV": -1.93}], "in_r²SCAN": {"bader_charge_without_and_with_the_hole_e": [-0.73, -1.45], "species'_gain_of_bader_electrons_with_the_hole": 0.34, "range_of_the_like_atoms'_initial-state_shifts_from_this_one_eV": [0.0, 0.12], "correction_for_the_hole's_images_already_included_eV": -0.14}}, {"line": "Cu 2p3/2", "atom": "Cu4", "which_is": "surface Cu bonded to 9 Cu, and to N of the species", "atoms_like_it_with_itself": 1, "bond_lengths_ang": {"Cu": "2.54 to 2.62", "species N": [2.12]}, "height_over_the_clean_face's_outermost_heavy_atom_ang": 0.2, "binding_energy_eV": {"r²SCAN": 932.49, "RPBE": 932.5, "PBEsol": 932.51}, "shifts": [{"from": "the substrate's own line", "eV": {"r²SCAN": -0.32, "RPBE": -0.31, "PBEsol": -0.31}, "initial-state_part_in_r²SCAN_eV": -0.25, "final-state_part_in_r²SCAN_eV": -0.07}], "in_r²SCAN": {"bader_charge_without_and_with_the_hole_e": [0.17, 0.67], "correction_for_the_hole's_images_already_included_eV": 0.0}}], "agreement_of_the_functionals": {"shifts_whose_sign_they_agree_on": 3, "shifts_whose_sign_they_disagree_on": 0, "other_shifts_within_0.1_eV_of_zero_in_one_or_more": 1, "their_mean_span": "0.13 eV, or 44% of the shifts' mean size"}, "clean_face's_top_atoms'_binding_energies_in_r²SCAN_eV": ["Cu bonded to 9 Cu, 0.0 Å deep: 932.48", "Cu bonded to 12 Cu, 2.0 Å deep: 932.77"], "structure": {"about": "In Å, with z along the outward normal. The atoms with lines are numbered, and the rest of the species and the slab's nearest atoms follow.", "cell_ang": [[10.07, 0.0, 0.0], [-5.035, 8.721, 0.0], [0.0, 0.0, 23.0]], "atoms": ["Si1 0.00 0.00 0.00", "N2 -1.13 0.58 -1.26", "C3 1.60 0.92 -0.20", "Cu4 -0.85 0.45 -3.36", "H 2.14 0.61 -1.10", "H 1.44 2.00 -0.28", "H 2.26 0.74 0.65", "C -0.77 0.39 1.66", "H -0.12 0.05 2.48", "H -1.73 -0.11 1.78", "H -0.92 1.46 1.79", "C 0.18 -1.84 -0.21", "H 0.75 -2.09 -1.11", "H 0.72 -2.26 0.64", "H -0.78 -2.34 -0.28", "H -1.31 1.58 -1.16", "H -2.05 0.14 -1.17", "Cu 0.41 -1.75 -3.56", "Cu 1.68 0.45 -3.56", "Cu 0.40 2.66 -3.56", "Cu -2.14 -1.75 -3.56", "Cu -2.13 2.66 -3.58", "Cu -3.41 0.45 -3.58", "Cu -0.85 -0.98 -5.54", "Cu 0.39 1.16 -5.54", "Cu -2.09 1.16 -5.55", "Cu -3.38 4.81 -3.54", "Cu -5.89 0.45 -3.54", "Cu -2.12 -6.09 -3.55", "Cu 2.92 -1.73 -3.55", "Cu -0.86 -3.91 -3.55"]}, "run_times": ["the ground state of a slab in VASP, in PBEsol and then RPBE and then r²SCAN (80 atoms): 2,020 s on 16 vCPUs (AMD EPYC).", "a core hole of a slab in VASP, in PBEsol and then RPBE and then r²SCAN, 4 runs (80 atoms): 1,512 to 2,179 s each on 16 vCPUs (AMD EPYC, Intel Xeon)."]}